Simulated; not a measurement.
{"formula": "Sr5Ta4O15", "space_group": "P-3c1", "property": "Seebeck coefficient against doping and temperature", "of": {"carriers": "holes"}, "method": {"name": "Boltzmann equation at a constant relaxation time, on HSE06's bands with spin–orbit coupling, as our own script fitted them to its levels and r²SCAN's", "program": "The DFT code and BoltzTraP2 26.3.1", "known_error": "In our only tests with gaps over 1 eV in r²SCAN, on three oxides and TiCoSb, whose gaps reach 2.2 eV, it fell short of all 14 measured coefficients, typically by a third. Our checks add no k-points between the lines that a note describes, so a value can occasionally be off by several times what they show, above all where many bands cross near an edge, as in a supercell."}, "notes": ["Each mass is that of one parabolic band with as many holes and the same conductivity or Seebeck coefficient.", "The values without an axis are for grains of all orientations side by side.", "While one sign of carrier conducts, the coefficient depends on how the relaxation time changes with energy, and not on its length. The second set of values has scattering in proportion to the density of states, which in doped crystals missed measurements by more, nearly always falling short, and sometimes had the wrong sign.", "The highest power factor is sought among the dopings of 10¹⁷ to 10²¹ per cm³ that give the coefficient the carriers' own sign, and leave the Fermi level within 0.5 eV of the gap.", "Doping only moves the Fermi level in the static crystal's bands, which is crude at 10²¹ per cm³. Phonon drag and polarons are left out, and whether the crystal can be so doped or so heated isn't calculated.", "The remaining notes are on the crystal's structure and ground state.", "In a wide-gap oxide of Ti, V, Nb, Ta, Mo or W, the gap in r²SCAN is typically 0 to 15% below the measured edge of absorption, by our tests."], "caution": "Some of these results are doubtful; see the notes after them.", "values": {"net_doping_per_cm3": [1e+18, 1e+19, 1e+20, 1e+21], "seebeck_coefficient_microvolt_per_K": {"300 K": [802, 603, 405, 206], "600 K": [851, 652, 454, 255], "900 K": [881, 682, 484, 285]}, "seebeck_coefficient_with_scattering_by_density_of_states_microvolt_per_K": {"300 K": [800, 602, 404, 208], "600 K": [851, 652, 454, 255], "900 K": [882, 684, 485, 287]}, "seebeck_coefficient_by_axis_microvolt_per_K": {"a": {"300 K": [806, 608, 410, 211], "600 K": [852, 654, 455, 256], "900 K": [882, 683, 485, 286]}, "c": {"300 K": [null, null, null, null], "600 K": [null, null, null, null], "900 K": [null, null, null, null]}}, "conductivity_over_relaxation_time_1e18_per_ohm_m_s": {"300 K": [null, null, null, null], "600 K": [null, null, null, null], "900 K": [null, null, null, null]}, "conductivity_over_relaxation_time_by_axis_1e18_per_ohm_m_s": {"a": {"300 K": [0.0034, 0.034, 0.34, 3.2], "600 K": [0.0026, 0.026, 0.26, 2.6], "900 K": [0.0022, 0.022, 0.22, 2.1]}, "c": {"300 K": [null, null, null, null], "600 K": [null, null, null, null], "900 K": [null, null, null, null]}}, "fermi_level_below_the_valence_band_top_eV": {"300 K": [-0.19, -0.13, -0.07, -0.01], "600 K": [-0.43, -0.31, -0.19, -0.06], "900 K": [-0.67, -0.49, -0.31, -0.13]}, "conductivity_mass_in_electron_masses": {"300 K": [null, null, null, null], "600 K": [null, null, null, null], "900 K": [null, null, null, null]}, "seebeck_mass_in_electron_masses": {"300 K": [11, 11, 11, 10], "600 K": [8.0, 8.0, 7.9, 7.6], "900 K": [6.7, 6.7, 6.7, 6.5]}, "highest_power_factor_over_relaxation_time_1e10_W_per_m_K2_s": {"300 K": null, "600 K": null, "900 K": null}, "doping_at_that_power_factor_per_cm3": {"300 K": null, "600 K": null, "900 K": null}, "seebeck_coefficient_at_that_power_factor_microvolt_per_K": {"300 K": null, "600 K": null, "900 K": null}, "gap_of_these_bands_eV": 4.85}, "structure": {"cell": {"a": 5.661, "c": 23.057}, "sites": [["Sr", "2a", 0, 0, 0.25], ["Sr", "4d", "1/3", "2/3", 0.0281], ["Sr", "4d", "1/3", "2/3", 0.3601], ["Ta", "4c", 0, 0, 0.0921], ["Ta", "4d", "1/3", "2/3", 0.1978], ["O", "6f", 0.4594, 0, 0.25], ["O", "12g", 0.1012, 0.3317, 0.4439], ["O", "12g", 0.1209, 0.3304, 0.6546]], "relaxed_in": "r²SCAN", "starting_structure": "a calculated one from the Materials Project"}, "ground_state": {"method": "r²SCAN", "program": "dft", "energy_above_hull_meV_per_atom": 0, "magnetic_order": "none"}, "notes_on_the_results": {"notes": ["The holes are so heavy that they may hop rather than move in bands, which the calculation assumes.", "The bands are r²SCAN's, corrected by a fit to HSE06's own levels at 23 k-points. Near the edges the fit misses a point that is left out of it by about 3 meV, on average.", "The bands have a gap of 4.85 eV, against a gap of 3.84 eV in r²SCAN with spin–orbit coupling.", "The sums count the calculated bands' states within 1.2 eV of the band edges, with BoltzTraP2's limit on the Fermi function's argument (fd._FD_XMAX) set to 60. For the second set, our script finds the mean squared velocity at each energy in bins of 0.005 meV, on up to eight randomly shifted k-meshes.", "BoltzTraP2 interpolated the bands from 116 k-points that symmetry leaves distinct, and misses further points near the edges by about 4 meV. The crystal's lattice planes lie up to 23.1 Å apart, so each k-point near a band edge was put on a line of 16 across the zone, at right angles to those planes. As a check, the sums were repeated with lines of half as many, and with a Fourier series that is smoother from one line to the next, each time with other random shifts. That changes the given tables of Seebeck coefficients and conductivities by 3% or less, with a coefficient's size taken as at least 86 μV/K and at most 500. Any that it changes by over 5%, or doesn't give, is null, as is an axis's coefficient wherever its conductivity is. So is any mass or power factor that rests on one, or itself changes by over 10%, or whose best doping isn't settled.", "The remaining notes are on the crystal's structure and ground state.", "Learned potentials relaxed some other structures of this formula and put them higher, and DFT didn't calculate them, so one may still be lower."]}, "run_times": {"this_property": ["r²SCAN+SOC single point with band energies, 3 runs (48 atoms, 16 k-points): from 29 s (bands at 3 k-points) to 2.6 min (bands at 37 k-points) on 16 vCPUs (Intel Xeon), summing to 4.5 min.", "Gaussian-process model of a hybrid's correction to the bands, 3 runs: 1 s each on 4 vCPUs (Intel Xeon), summing to 3 s.", "HSE06+SOC single point with band energies, 4 runs (48 atoms, 9 k-points, light settings): from 12 min to 23 min (both of those: bands at 6 k-points) on 8 vCPUs, summing to 69 min.", "r²SCAN+SOC single point with band energies, 3 runs (48 atoms, 16 k-points): from 3.2 min (bands at 34 k-points) to 3.6 min (bands at 33 k-points) on 16 vCPUs (Intel Xeon), summing to 11 min.", "BoltzTraP2, band interpolation and Boltzmann transport, 3 runs (48 atoms, 41 bands): from 22 s (60 irreducible k-points) to 52 s (116 irreducible k-points) on 4 vCPUs (AMD EPYC), summing to 1.9 min.", "Together these used 13 vCPU-hours."]}}